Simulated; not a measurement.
{"formula": "Ba2AgZn", "space_group": "P4/mmm", "property": "optical response and colour of a metal", "method": {"name": "r²SCAN", "program": "dft", "known_error": "In our tests on 21 metals, its reflectance near 633 nm missed the measured one by 4 percentage points in the median, but by 19 to 28 in copper, TiN and AuAl₂, and in an earlier test by 38 in VN."}, "notes": ["The spectrum is that of independent particles, without local fields or spin–orbit coupling. The free electrons' damping isn't calculated, but taken as 0.1 eV. The transitions between bands are smeared by 0.1 eV, and their lifetimes, which would smooth peaks and dips, are left out.", "A reflectance is a flat surface's at normal incidence, and the colour is that of its mirror reflection in daylight. They and ε are means over polarisations. The film is free-standing and has that mean ε, and the sunlight is AM1.5G. The sphere is far smaller than the wavelength, and a value for a range is a mean over photon energy. The dip is the lowest clear local minimum from 390 to 750 nm, and its place is only rough.", "r²SCAN puts the filled d bands of Ag too high, so any transitions from them begin too low, in a true metal by some tenths of an eV.", "The lowest plasmon is taken as the first energy at which ε₁ rises through zero with an ε₂ under 2, or under 5 if that zero is sharp. The strongest peak of energy loss can lie far higher. Over 8 eV ε₁ often grazes zero, so the plasmon can be many eV wide, and another zero could have counted. Its energy hasn't been tested against measurement."], "caution": "The crystal's structure or ground state is in some doubt; see the notes after the results.", "values": {"unscreened_plasma_energy_of_free_electrons_eV": 4.71, "least_unscreened_plasma_energy_over_polarisations_eV": 4.65, "polarisation_of_plasmon_and_onset": "none, as they are those of the mean ε", "lowest_plasmon_eV": 8.57, "interband_onset_eV": null, "reflectance_percent": {"450 nm": 49, "550 nm": 36, "633 nm": 41, "650 nm": 46}, "permittivity_at_633_nm": {"ε1": -1.2, "ε2": 5.3}, "dip_in_reflectance": {"wavelength_nm": 590, "reflectance_percent": 31}, "interband_ε2": {"0.5 eV": 29, "0.75 eV": 17, "1 eV": 12, "1.25 eV": 15, "1.5 eV": 9.7, "2 eV": 5.2, "3 eV": 7.0, "5 eV": 3.5}, "plasmonic_quality_−ε1/ε2_at_633_nm": 0.23, "colour_CIELAB": {"L*": 67, "a*": 2, "b*": -14, "C*": 14}, "sunlight_absorbed_by_an_opaque_piece_percent": 43, "daylight_through_a_10_nm_film_percent": 46, "width_of_hyperbolic_range_eV": 0.0, "absorption_of_a_small_sphere_in_water_um2_per_um3": {"400 to 700 nm": 30, "700 to 1350 nm": 11}, "mean_interband_ε2_from_800_to_2500_nm": 16}, "structure": {"cell": {"a": 5.782, "c": 4.064}, "sites": [["Ba", "2e", 0, 0.5, 0.5], ["Ag", "1a", 0, 0, 0], ["Zn", "1c", 0.5, 0.5, 0]], "relaxed_in": "r²SCAN", "starting_structure": "a calculated one from the Alexandria database"}, "ground_state": {"method": "r²SCAN", "program": "dft", "energy_above_hull_meV_per_atom": 43, "magnetic_order": "none"}, "notes_on_the_results": {"notes": ["The mean ε₁ first rises through zero at 2.02 eV, but with an ε₂ of 5.6 that is too damped to count as a plasmon. The lowest zero that is sharp, or has little loss, is the plasmon at 8.57 eV. By axis, the lowest plasmons are: 2.05 eV across c and none under 8 eV (a zero at 1.89 eV is too damped) along c.", "Up to 8 eV, the mean ε₂ of the transitions between bands has local peaks of 12 at 2.5 eV and 5.9 at 4.0 eV. It is already over 1 at 0.3 eV, the lowest energy that is looked at, so no onset is given. A clear window, in which it stays under 1 just above the plasmon, is looked for only where the plasmon lies under 5 eV.", "At 633 nm, by axis, ε is −2.5 + 4.5i across c and 1.2 + 6.8i along c. Depending on the polarisation, it reflects 45% across c and 32% along c, a contrast of 13 points.", "Between 0.5 and 5 eV, a small sphere of it in water absorbs with its most prominent peak at 3.40 eV, where its cross-section for each volume is 79 μm² per μm³ and ε is −1.9 + 3.9i for the polarisation that absorbs most. By 5 eV that cross-section has risen further, to 114. The sphere's plasmon needs ε₁ near −3.5 and a small ε₂.", "From 1.90 eV to 2.05 eV, ε₁ is negative for one polarisation and positive for another, and that is the widest of several such stretches. But to count as hyperbolic it has to be larger in size than ε₂ in both, and no such range is 0.05 eV wide. Within that stretch it comes nearest at 2.00 eV, where ε is −1.4 + 4.4i across c and 1.6 + 7.6i along c.", "The remaining notes are on the crystal's structure and ground state.", "Another structure of this formula, one from OQMD in space group Amm2, lies 22 meV per atom below the crystal."]}, "run_times": {"this_property": ["r²SCAN single point with independent-particle optics (4 atoms, 432 k-points, 75 bands, k·p interpolation between the k-points): 62 s on 4 vCPUs (Intel Xeon)."]}}